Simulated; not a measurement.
{"formula": "Cs2LiCr(CN)6", "space_group": "P2_1/c", "property": "electric field gradients and quadrupole couplings", "method": {"name": "r²SCAN", "program": "dft", "known_error": "In our tests on 74 crystals, none a known magnet or with a U, 83 quadrupole couplings lay typically 10% from the measured ones, but small ones can be far off, and in four salts with nearly degenerate d orbitals Fe's Mössbauer splittings were mostly 1.6 to 3 times too large."}, "notes": ["The gradients are for atoms at rest. Vzz is the tensor's principal value of largest size. A coupling is the size of eQVzz/h, for the isotope's tabulated quadrupole moment Q (Stone, IAEA, INDC(NDS)-0833, 2021). A site's number counts its element's sites in the structure's order.", "The gradients are those of the magnetic state, whose order, uneven filling of the orbitals or slight distortion can give a site a gradient or an asymmetry that the structure's symmetry forbids. Where it makes a site's atoms differ, the largest is given. An NQR line leaves out the hyperfine field of that order, which would split it.", "The remaining notes are on the crystal's structure and ground state.", "r²SCAN can choose the wrong magnetic order, or give one to a crystal that really has none."], "caution": "Some of these results are doubtful; see the notes after them.", "structure": {"cell": {"a": 7.513, "b": 7.615, "c": 13.043, "beta": 124.81}, "sites": [["Cs", "4e", 0.2409, 0.0333, 0.7496], ["Li", "2a", 0, 0, 0], ["Cr", "2d", 0.5, 0, 0.5], ["C", "4e", 0.2708, 0.1653, 0.4839], ["C", "4e", 0.344, 0.0033, 0.3104], ["C", "4e", 0.3169, 0.7116, -0.0175], ["N", "4e", 0.1412, 0.2402, 0.9751], ["N", "4e", 0.2534, 0.007, 0.2025], ["N", "4e", 0.211, 0.6686, 0.4712]], "relaxed_in": "r²SCAN", "starting_structure": "a measured one from the Crystallography Open Database"}, "values": {"sites": {"Cs": {"Vzz_1e21_V_per_m2": 2.34, "asymmetry": 0.76, "isotope": "133Cs", "quadrupole_coupling_size_MHz": 0.194, "highest_NQR_line_MHz": 0.039}, "Li": {"Vzz_1e21_V_per_m2": -0.017, "asymmetry": 0.35, "isotope": "7Li", "quadrupole_coupling_size_MHz": 0.017, "highest_NQR_line_MHz": 0.009}, "Cr": {"Vzz_1e21_V_per_m2": -0.057, "asymmetry": 0.82, "isotope": "53Cr", "quadrupole_coupling_size_MHz": 0.208, "highest_NQR_line_MHz": 0.115}, "C1": {"Vzz_1e21_V_per_m2": -6.16, "asymmetry": 0.0}, "C2": {"Vzz_1e21_V_per_m2": -6.16, "asymmetry": 0.01}, "C3": {"Vzz_1e21_V_per_m2": -6.18, "asymmetry": 0.0}, "N1": {"Vzz_1e21_V_per_m2": -8.92, "asymmetry": 0.03, "Vzz_axis": "towards a neighbouring C", "isotope": "14N", "quadrupole_coupling_size_MHz": 4.41, "highest_NQR_line_MHz": 3.34}, "N2": {"Vzz_1e21_V_per_m2": -8.91, "asymmetry": 0.01, "Vzz_axis": "towards a neighbouring C", "isotope": "14N", "quadrupole_coupling_size_MHz": 4.41, "highest_NQR_line_MHz": 3.31}, "N3": {"Vzz_1e21_V_per_m2": -8.86, "asymmetry": 0.04, "Vzz_axis": "towards a neighbouring C", "isotope": "14N", "quadrupole_coupling_size_MHz": 4.38, "highest_NQR_line_MHz": 3.32}}}, "ground_state": {"method": "r²SCAN", "program": "dft", "energy_above_hull_meV_per_atom": 160, "magnetic_order": "antiferromagnetic"}, "notes_on_the_results": {"notes": ["By Löwdin's projections, N1's p orbital along the axis of Vzz holds 1.49 electrons, and the two across it 1.14 each on average; N2's p orbital along the axis of Vzz holds 1.49 electrons, and the two across it 1.14 each on average; N3's p orbital along the axis of Vzz holds 1.49 electrons, and the two across it 1.14 each on average. These counts move charge from anions to cations, so they compare only between sites with like neighbours, and to about 0.03 electron. They can explain a change of tens of percent in a gradient, but no smaller one.", "Where the asymmetry is near 1, Vzz's sign and axis say little.", "The remaining notes are on the crystal's structure and ground state.", "The spins lie 7.5 Å or more apart and hardly couple, so they would be paramagnetic at all but the lowest temperatures.", "Without a U, the gap in r²SCAN of a compound with moments on an open d shell can be several times too narrow."]}, "run_times": {"this_property": ["r²SCAN single point with electric field gradients (32 atoms, 72 k-points, spin-polarised): 42 s on 16 vCPUs (AMD EPYC).", "r²SCAN single point (32 atoms, 72 k-points, spin-polarised): 1.9 min on 16 vCPUs (AMD EPYC).", "Together these used 42 vCPU-minutes."]}}